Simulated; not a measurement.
{"formula": "Ca2Ni4Sn3Ge", "space_group": "P-4m2", "property": "Mössbauer parameters", "of": {"nucleus": "119Sn"}, "method": {"name": "r²SCAN", "program": "dft", "known_error": "In our tests its isomer shifts missed 27 measured ones by 0.12 mm/s on average, and its splittings were typically a quarter off, and too large for tin(II)."}, "notes": ["The parameters are for atoms at rest. Velocities are for the γ ray of 23.87 keV. The splitting has the sign of eQVzz, for the excited level's tabulated quadrupole moment Q of −132 mb (Stone, IAEA, INDC(NDS)-0833, 2021). A site's number counts its element's sites in the structure's order.", "The isomer shift is against CaSnO₃ or SnO₂, from the density at the nucleus by a straight line that is fitted to the measured shifts of 27 sites. How well it ranks similar crystals hasn't been tested.", "Spin–orbit coupling is left out, which can move the gradients at and beside Sn. In our tests it moved some heavy elements' by next to nothing, and Bi's in Bi₂Se₃ by over half."], "structure": {"cell": {"a": 4.301, "c": 10.185}, "sites": [["Ca", "2g", 0, 0.5, 0.2513], ["Ni", "1a", 0, 0, 0], ["Ni", "1b", 0.5, 0.5, 0], ["Ni", "2g", 0, 0.5, 0.6222], ["Sn", "1c", 0.5, 0.5, 0.5], ["Sn", "2g", 0, 0.5, 0.8709], ["Ge", "1d", 0, 0, 0.5]], "relaxed_in": "r²SCAN", "starting_structure": "a calculated one from the Alexandria database"}, "values": {"sites": {"Sn1": {"isomer_shift_mm_per_s": 1.75, "quadrupole_splitting_mm_per_s": 1.07, "Vzz_1e21_V_per_m2": -13.0, "asymmetry": 0, "Vzz_axis": "along c"}, "Sn2": {"isomer_shift_mm_per_s": 1.77, "quadrupole_splitting_mm_per_s": 0.03}}, "mean_isomer_shift_mm_per_s": 1.76}, "ground_state": {"method": "r²SCAN", "program": "dft", "energy_above_hull_meV_per_atom": 54, "magnetic_order": "none"}, "notes_on_the_results": {"notes": ["At Sn2, a coarser mesh of k-points changes the quadrupole splitting by 0.02 mm/s.", "So its gradient, in 10²¹ V/m², isn't given as a value: Vzz = −0.34 at right angles to c and η = 0.71.", "By Löwdin's projections, Sn1's valence shell holds 1.41 s and 2.92 p electrons, of which the p orbital along the axis of Vzz holds 1.15 electrons, and the two across it 0.88 each on average; Sn2's valence shell holds 1.47 s and 3.18 p electrons, of which the p orbital along the axis of Vzz holds 1.07 electrons, and the two across it 1.05 each on average. These counts move charge from anions to cations, so they compare only between sites with like neighbours, and to about 0.03 electron. In our tests such counts followed large changes of a gradient, but not always those of about 10%. In a few test crystals an s electron was worth about +3.6 mm/s of shift, and a p electron −0.4."]}, "run_times": {"this_property": ["r²SCAN single point with electric field gradients (10 atoms, 2,250 k-points): 66 s on 16 vCPUs (Intel Xeon).", "r²SCAN single point with electric field gradients (10 atoms, 968 k-points): 2.0 min on 4 vCPUs (Intel Xeon).", "r²SCAN single point (10 atoms, 486 k-points): 64 s on 4 vCPUs (Intel Xeon).", "Together these used 30 vCPU-minutes."]}}